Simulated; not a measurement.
{"formula": "Pt5Ga2Al", "space_group": "Pbam", "property": "relaxed structure and formation energy", "method": {"name": "r²SCAN", "program": "our DFT code", "known_error": "On alloys and other crystals with few anions or none in our tests, it missed measured formation enthalpies by 0.05 eV per atom and volumes by 1.5% on average. Its competing phases and elements may have used any of our builds. Put on one zero, their energies agreed within 0.13 meV per atom in nine of ten, but about one magnetic run in fifty ended in another state."}, "notes": ["A learned potential took the relaxation's first steps, and DFT finished it. No distortion of lower symmetry was looked for, except any that an order of spins or orbitals brings, so the crystal may be unstable against one.", "The values with spin–orbit coupling rest on a further run, with no atom moved. All the others leave it out. In our tests on six compounds, our DFT code and VASP differed by 0.01 eV per atom on average in the coupling's effect on the formation energy.", "The hull is built from a list of measured and predicted phases of these elements, in the same method. Most of those were relaxed by a learned potential and then loosely by DFT, which in a few left the potential's cell as it was.", "In our tests the cohesive energies of 22 transition metals missed by 0.4 eV per atom on average, and a compound carries its elements' errors in proportion.", "The states at the Fermi level are averaged over about 0.1 eV.", "A label such as Pt1 counts that element's sites, in the structure's order.", "The formation energy is relative to fcc Pt, α-Ga and fcc Al.", "Our list of phases has no other structure of this formula, so none was compared."], "structure": {"cell": {"a": 5.454, "b": 10.924, "c": 3.965}, "sites": [["Pt", "2a", 0, 0, 0], ["Pt", "4g", 0.0712, 0.2719, 0], ["Pt", "4h", 0.2083, 0.6066, 0.5], ["Ga", "4h", 0.179, 0.8599, 0.5], ["Al", "2c", 0, 0.5, 0]], "relaxed_in": "r²SCAN", "before_relaxation": {"source": "a calculated one from the Alexandria database", "space_group": "Pbam", "cell": {"a": 5.506, "b": 11.022, "c": 3.997}, "sites": [["Pt", "2a", 0, 0, 0], ["Pt", "4g", 0.0727, 0.271, 0], ["Pt", "4h", 0.2061, 0.6069, 0.5], ["Ga", "4h", 0.1778, 0.8598, 0.5], ["Al", "2c", 0, 0.5, 0]]}}, "values": {"formation_energy_eV_per_atom": -0.711, "energy_above_hull_meV_per_atom": 23, "cohesive_energy_eV_per_atom": 5.42, "band_gap_eV": 0.0, "states_at_fermi_level_per_eV_per_atom": 0.27, "unenhanced_sommerfeld_coefficient_mJ_per_K2_per_mol_of_atoms": 0.64, "density_g_per_cm3": 16.05, "volume_Å3_per_atom": 14.76, "magnetic_order": "none", "formation_energy_with_spin_orbit_eV_per_atom": -0.671, "band_gap_with_spin_orbit_eV": 0.0, "states_at_fermi_level_with_spin_orbit_per_eV_per_atom": 0.28, "dimensions_of_bonding": 3, "is_polar": false, "nearest_neighbours_Å": {"Pt–Al": 2.52, "Pt–Ga": 2.59}, "neighbours": {"Pt1": "4 Ga at 2.69 Å, 2 Al at 2.73 Å and 6 Pt (4 at 2.80 and 2 at 3.00 Å)", "Pt2": "1 Al at 2.52 Å, 4 Ga (2 at 2.59 and 2 at 2.80 Å) and 7 Pt at 2.77 to 3.00 Å", "Pt3": "2 Al at 2.56 Å, 4 Ga at 2.59 to 2.91 Å and 6 Pt (2 at 2.80, 2 at 2.83 and 2 at 2.94 Å)", "Ga": "10 Pt at 2.59 to 2.91 Å and 2 Al at 3.06 Å [cuboctahedron]", "Al": "8 Pt (2 at 2.52, 4 at 2.56 and 2 at 2.73 Å) and 4 Ga at 3.06 Å [distorted cuboctahedron]"}, "shortest_distances_of_other_pairs_Å": {"Ga–Ga": 3.63, "Al–Al": 3.96}, "lowest_mixture_of_other_formulas": [{"formula": "Pt3Ga2", "space_group": "P6_3/mmc", "share_of_atoms": 0.625, "formation_energy_eV_per_atom": -0.632, "structure_is_by_analogy": true}, {"formula": "Pt2Al", "space_group": "Pmma", "share_of_atoms": 0.375, "formation_energy_eV_per_atom": -0.906, "structure_is_from": "the Materials Project"}], "energy_above_that_mixture_meV_per_atom": 23}, "notes_on_the_results": {"notes": ["The relaxed crystal is itself among the listed phases, one from Alexandria.", "No lower state came from starting with parallel spins."]}, "run_times": {"relaxation_and_ground_state": ["The learned potential PET-MAD, first guess at the structure, which DFT may not use (16 atoms): 17 s on 4 vCPUs (AMD EPYC).", "Our DFT code, r²SCAN single point, 2 runs (16 atoms): 28 s (140 k-points, light settings) and 30 s (48 k-points, spin-polarised) on 4 vCPUs (Intel Xeon).", "Our DFT code, r²SCAN single point, 3 runs (16 atoms): from 8 s to 36 s (both of those: 140 k-points, spin-polarised, light settings) on 16 vCPUs, summing to 58 s.", "Our DFT code, r²SCAN relaxation (16 atoms, 180 k-points, 5 steps): 9 s on 16 vCPUs (AMD EPYC).", "Our DFT code, r²SCAN single point with band energies (16 atoms, 180 k-points, bands at 183 k-points): 17 s on 16 vCPUs (AMD EPYC).", "Our DFT code, r²SCAN single point with density of states (16 atoms, 108 k-points, 864-point k-mesh for the density of states): 21 s on 16 vCPUs (Intel Xeon).", "Our DFT code, r²SCAN+SOC single point with density of states (16 atoms, 108 k-points, 864-point k-mesh for the density of states): 47 s on 16 vCPUs (AMD EPYC).", "Together these used 46 vCPU-minutes."]}}